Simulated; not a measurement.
{"formula": "RbAuBr5", "space_group": "C2/c", "property": "relaxed structure and formation energy", "method": {"name": "r²SCAN+rVV10", "program": "dft", "known_error": "On compounds with a large volume per atom in our tests, it missed measured formation enthalpies by 0.06 eV per atom and volumes by 1.7% on average."}, "notes": ["The values with spin–orbit coupling rest on a further run, with no atom moved. All the others leave it out.", "The hull is built from a list of measured and predicted phases of these elements, in the same method. Most of those were relaxed by a learned potential and then loosely by DFT, which in a few left the potential's cell as it was.", "In our tests the cohesive energies of 22 transition metals missed by 0.4 eV per atom on average, and a compound carries its elements' errors in proportion.", "A label such as Br1 counts that element's sites, in the structure's order.", "The formation energy is relative to bcc Rb, fcc Au and solid Br₂.", "Our list of phases has no other structure of this formula, so none was compared."], "caution": "Some of these results are doubtful; see the notes after them.", "values": {"formation_energy_eV_per_atom": -0.645, "energy_above_hull_meV_per_atom": 88, "cohesive_energy_eV_per_atom": 2.37, "band_gap_eV": 0.0, "states_at_fermi_level_per_eV_per_atom": 0.17, "unenhanced_sommerfeld_coefficient_mJ_per_K2_per_mol_of_atoms": 0.39, "density_g_per_cm3": 4.98, "volume_Å3_per_atom": 32.49, "magnetic_order": "none", "formation_energy_with_spin_orbit_eV_per_atom": -0.653, "band_gap_with_spin_orbit_eV": 0.0, "states_at_fermi_level_with_spin_orbit_per_eV_per_atom": 0.05, "dimensions_of_bonding": 3, "is_polar": false, "nearest_neighbours_Å": {"Au–Br": 2.47, "Rb–Br": 3.52}, "neighbours": {"Rb": "12 Br at 3.52 to 4.22 Å [2 more Br at 4.68 Å]", "Au": "6 Br (2 at 2.47, 2 at 2.48 and 2 at 2.73 Å)", "Br1": "2 Au at 2.73 Å (178° apart) and 2 Rb at 3.54 and 3.60 Å", "Br2": "1 Au at 2.48 Å and 2 Rb at 3.52 and 3.57 Å", "Br3": "1 Au at 2.47 Å and 3 Rb (1 at 3.84, 1 at 3.94 and 1 at 4.22 Å)"}, "lowest_mixture_of_other_formulas": [{"formula": "RbAuBr4", "space_group": "P2_1/c", "share_of_atoms": 0.857, "formation_energy_eV_per_atom": -0.855, "structure_is_from": "the Materials Project"}, {"formula": "Br2", "share_of_atoms": 0.143}], "energy_above_that_mixture_meV_per_atom": 88}, "structure": {"cell": {"a": 12.831, "b": 7.146, "c": 10.936, "beta": 114.87}, "sites": [["Rb", "4e", 0, 0.5017, 0.25], ["Au", "4a", 0, 0, 0], ["Br", "4e", 0, 1.0057, 0.25], ["Br", "8f", 0.1335, 0.2701, 0.0634], ["Br", "8f", 0.1637, 0.2199, 0.5865]], "relaxed_in": "r²SCAN+rVV10", "before_relaxation": {"source": "a calculated one from the Alexandria database", "space_group": "C2/c", "cell": {"a": 13.807, "b": 7.419, "c": 10.983, "beta": 112.13}, "sites": [["Rb", "4e", 0, 0.4976, 0.25], ["Au", "4a", 0, 0, 0], ["Br", "4e", 0, 0.9931, 0.25], ["Br", "8f", 0.1326, 0.2497, 0.0646], ["Br", "8f", 0.144, 0.2302, 0.5639]]}}, "notes_on_the_results": {"notes": ["DFT reaches this structure both by itself and after a learned potential has taken the relaxation's first steps. No distortion of lower symmetry was looked for, except any that an order of spins or orbitals brings, so the crystal may be unstable against one.", "The states at the Fermi level are averaged over about 0.1 eV. Its bands overlap so little that this average may be what gives it most of them, so they and the Sommerfeld coefficient are only rough.", "The crystal's strongest bonds, judged by their lengths, formed layers before its relaxation, and now form a three-dimensional network. A bond that joins them, Rb–Br, has shortened from 4.86 to 4.22 Å.", "No lower state came from starting with parallel or opposed spins.", "It has no gap, as the valence and conduction bands overlap, by at least 0.06 eV.", "With spin–orbit coupling it has no gap, as the valence and conduction bands overlap by at least 0.07 eV. Without it there is none, as they overlap by at least 0.06 eV. The two overlaps come from different k-points, so a change in them needn't all be the coupling's.", "Its bands, in r²SCAN+rVV10, touch or overlap only slightly, and that functional can close a real gap."]}, "run_times": {"relaxation_and_ground_state": ["The learned potential PET-MAD, first guess at the structure, which DFT may not use (14 atoms): 13 s on 4 vCPUs (AMD EPYC).", "r²SCAN+rVV10 single point, 3 runs (14 atoms): from 13 s (48 k-points, light settings) to 50 s (18 k-points, spin-polarised) on 4 vCPUs (Intel Xeon), summing to 1.8 min.", "r²SCAN+rVV10 single point, 8 runs: from 11 s (14 atoms, 48 k-points, spin-polarised, light settings) to 1.8 min (28 atoms, 24 k-points, spin-polarised, light settings) on 16 vCPUs (Intel Xeon), summing to 4.7 min.", "r²SCAN+rVV10 relaxation, 5 runs (14 atoms): from 34 s (192 k-points, 2 steps) to 5.7 min (75 k-points, spin-polarised, 16 steps) on 16 vCPUs (Intel Xeon), summing to 14 min.", "r²SCAN+rVV10 single point with band energies, 2 runs (14 atoms, 98 k-points): 12 s (bands at 34 k-points) and 58 s (bands at 159 k-points) on 16 vCPUs (Intel Xeon).", "r²SCAN+rVV10 single point with density of states (14 atoms, 48 k-points, 384-point k-mesh for the density of states): 38 s on 16 vCPUs (Intel Xeon).", "r²SCAN+rVV10+SOC single point with density of states (14 atoms, 48 k-points, 384-point k-mesh for the density of states): 2.3 min on 16 vCPUs (AMD EPYC).", "r²SCAN+rVV10+SOC single point with band energies (14 atoms, 48 k-points, bands at 10 k-points): 52 s on 16 vCPUs (Intel Xeon).", "Together these used 6.4 vCPU-hours."]}}